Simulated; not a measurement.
{"formula": "SrCuSn2", "space_group": "Cmcm", "property": "surface energy and work function", "of": {"face": "(1 0 0)", "termination": "SrCuSn2, with SrCuSn2 at 2.31 Å beneath it as cut"}, "method": {"name": "r²SCAN on a slab", "program": "dft", "known_error": "In our r²SCAN tests, work functions were 0.2 eV too low on average and up to 0.7 (37 faces of 16 crystals), and five elements' mean surface energies within 21% of measurement; compounds' are untested."}, "notes": ["The surface stress is rough: in our test on one face of a metal, it went from 0.8 to 1.9 N/m with the mesh and the thickness.", "The cut breaks 18.1 Sr–Sn (3.48 to 3.74 Å), 9.1 Sr–Cu (3.49 Å), 4.5 Cu–Sn (2.73 Å) and 4.5 Sn–Sn (3.24 Å) bonds per nm², for the two new faces together.", "The slab is bare and stoichiometric. A learned potential (PET-OMat) chose its cut and starting positions, from which r²SCAN relaxed it. A reconstruction may have been missed, and no other thickness was tried.", "The values leave out spin–orbit coupling."], "structure": {"cell": {"a": 4.616, "b": 19.429, "c": 4.543}, "sites": [["Sr", "4c", 0, 0.1084, 0.25], ["Cu", "4c", 0, 0.3244, 0.25], ["Sn", "4c", 0, 0.4566, 0.25], ["Sn", "4c", 0, 0.7496, 0.25]], "relaxed_in": "r²SCAN", "starting_structure": "a measured one from the Crystallography Open Database", "slab": {"atoms": 40, "thickness_A": 11.5, "surface_cell": {"a": 4.54, "b": 19.43, "gamma": 90.0}}}, "values": {"surface_energy_J_per_m2": 0.73, "work_function_eV": 3.47, "tensile_surface_stress_averaged_over_directions_N_per_m": 0.7, "outer_atoms_move_out_from_slab_middle_A": {"Sr": -0.13, "Cu": -0.2, "Sn": {"least": 0.05, "greatest": 0.24}}}, "ground_state": {"method": "r²SCAN", "program": "dft", "energy_above_hull_meV_per_atom": 0, "magnetic_order": "none"}, "run_times": {"this_property": ["The learned potential PET-OMat, first guess at the structure, which DFT may not use (8 atoms): 12 s on 4 vCPUs (AMD EPYC).", "The learned potential PET-OMat, screening and relaxations of candidate slabs, 4 runs (at most 112 atoms): from 28 s (1 face) to 5.2 min (14 faces) on 16 vCPUs (AMD EPYC), summing to 7.0 min.", "r²SCAN relaxation in a fixed cell, 3 runs (cell with vacuum, 5 steps): from 46 s to 80 s (both of those: 24 atoms, 32 k-points) on 16 vCPUs (AMD EPYC), summing to 3.1 min.", "r²SCAN single point, 6 runs: from 19 s (8 atoms, 1,044 k-points) to 52 s (24 atoms, 72 k-points, cell with vacuum) on 16 vCPUs (AMD EPYC), summing to 3.4 min.", "Together these used 3.6 vCPU-hours.", "These runs were for 3 cuts of its faces together."]}}